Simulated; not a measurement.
{"formula": "AcWO4Br", "space_group": "C2/m", "property": "electric field gradients and quadrupole couplings", "method": {"name": "r²SCAN", "program": "dft", "known_error": "In our tests on 74 crystals, 83 quadrupole couplings of various elements lay typically 10% from the measured ones, and within 25% four times in five, though small ones can be far off."}, "notes": ["The gradients are for atoms at rest. Vzz is the tensor's principal value of largest size. A coupling is the size of eQVzz/h, for the isotope's tabulated quadrupole moment Q (Stone, IAEA, INDC(NDS)-0833, 2021). A site's number counts its element's sites in the structure's order.", "Spin–orbit coupling is left out, which can move the gradients at and beside W. In our tests it moved some heavy elements' by next to nothing, and Bi's in Bi₂Se₃ by over half.", "We haven't compared a gradient at Ac and W with measurement, so the known error doesn't cover it.", "The remaining notes are on the crystal's structure and ground state.", "In a wide-gap oxide of Ti, V, Nb, Ta, Mo or W, the gap in r²SCAN is typically 0 to 15% below the measured edge of absorption, by our tests."], "caution": "Some of these results are doubtful; see the notes after them.", "structure": {"cell": {"a": 11.072, "b": 7.759, "c": 7.32, "beta": 105.61}, "sites": [["Ac", "4i", 0.2324, 0, 0.137], ["W", "4i", 0.3661, 0, 0.7422], ["O", "4i", 0.3003, 0, 0.4941], ["O", "4i", 0.4689, 0, 0.2066], ["O", "8j", 0.187, 0.3205, 0.1458], ["Br", "4i", 0.0213, 0, 0.7529]], "relaxed_in": "r²SCAN", "starting_structure": "a calculated one from the Alexandria database"}, "values": {"sites": {"Ac": {"Vzz_1e21_V_per_m2": 5.75, "asymmetry": 0.34}, "W": {"Vzz_1e21_V_per_m2": 16.6, "asymmetry": 0.33}, "O1": {"Vzz_1e21_V_per_m2": -2.06, "asymmetry": 0.67, "isotope": "17O", "quadrupole_coupling_size_MHz": 1.27, "highest_NQR_line_MHz": 0.356}, "O2": {"Vzz_1e21_V_per_m2": 1.91, "asymmetry": 0.82, "isotope": "17O", "quadrupole_coupling_size_MHz": 1.18, "highest_NQR_line_MHz": 0.323}, "O3": {"Vzz_1e21_V_per_m2": -2.77, "asymmetry": 0.88, "isotope": "17O", "quadrupole_coupling_size_MHz": 1.71, "highest_NQR_line_MHz": 0.462}, "Br": {"Vzz_1e21_V_per_m2": 6.07, "asymmetry": 0.02, "Vzz_axis": "at 33° to its shortest bond (to Ac)", "isotope": "79Br", "quadrupole_coupling_size_MHz": 45.3, "highest_NQR_line_MHz": 22.6}}}, "ground_state": {"method": "r²SCAN", "program": "dft", "energy_above_hull_meV_per_atom": 0, "magnetic_order": "none"}, "notes_on_the_results": {"notes": ["By Löwdin's projections, Br's p orbital along the axis of Vzz holds 1.75 electrons, and the two across it 1.83 each on average. These counts move charge from anions to cations, so they compare only between sites with like neighbours, and to about 0.03 electron. In our tests an imbalance of under 0.2 electron followed the gradient poorly.", "Where the asymmetry is near 1, Vzz's sign and axis say little."]}, "run_times": {"this_property": ["r²SCAN single point with electric field gradients (14 atoms, 144 k-points): 15 s on 16 vCPUs (Intel Xeon).", "r²SCAN single point (14 atoms, 144 k-points): 27 s on 16 vCPUs (Intel Xeon).", "Together these used 11 vCPU-minutes."]}}